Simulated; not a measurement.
{"title": "A matched pair for the selective deposition of Mo: MoCl₅, with SiMe₃(NMe₂) as the inhibitor, on hydroxylated SiGe and on SiO₂", "precursor": "MoCl₅ [molybdenum pentachloride]", "inhibitor": "SiMe₃(NMe₂) [(dimethylamino)trimethylsilane]", "co-reactant": "H₂ [hydrogen]", "series": ["Selective deposition: MoCl₅ [molybdenum pentachloride], after SiMe₃(NMe₂) [(dimethylamino)trimethylsilane], on two surfaces. The first is each member in turn, and the second is amorphous SiO₂ with 4.1 OH per nm²"], "method": "Plane-wave PAW DFT, on periodic slabs. Learned potentials quenched any glass and proposed the poses and paths, and r²SCAN+rVV10 refined the lowest, so it gives the structures, bond lengths and charges. The other functionals' energies are single points on those structures, with hybrids only where the slab has a gap. A lower pose or path may exist, and only a few sorts of first reaction were searched. On a layer those were up to three sorts at what is left of the surface, and one attack on the inhibitor.", "known_errors": "Such calculations failed our test of whether they predict a measured selectivity. A kinetic rule, which we fixed beforehand, turned their energies into a call of growth on one surface, on the other, or with no selectivity. It was right for 22 of 50 published cases (44%), where always saying “no selectivity” is right for 25. Of the 25 selective cases it got 6 and had 3 backwards, and it called 9 of the other 25 selective. Where all the functionals agreed it was right for 19 of 38. On 24 further cases it got 11, as does that same guess. This tests the slabs, the energies and that rule together, and says nothing of any one energy's accuracy. The simpler comparisons of rates that are given here weren't tested themselves, and neither they nor the methods' agreement should be read as a forecast of whether or where a film grows. Each surface is one small, ideal patch, which is taken to stay as it is. A rate is that of the most reactive site that was found, however scarce, so a face with few such sites can seem as reactive as one with many. Steps, grain boundaries, dirt, later reactions, the precursor's decomposition in the gas and the growth of nuclei are left out, so a ratio of first steps' rates isn't a film's selectivity. This method's transition states missed our check against measurements: r²SCAN+rVV10 put 18 of 19, mostly of small molecules on silicon and metals, lower against the gas than experiments do, and was off by 0.38 eV on average (76% of their mean size, or 3.7 decades in a rate at 250 °C), and rev-vdW-DF2 by 0.30 eV (59%). A second check judged r²SCAN+rVV10's mean errors by pass marks that we fixed beforehand. Its measurements are mostly of small molecules, and its desorptions mostly of weakly bound ones, near 200 K. The 55 free-energy barriers to desorption from metals were 22% off, mostly too high, which passes, but is no better than guessing one value for all (rev-vdW-DF2 was 30% off, mostly too low, and misses). Without Au and Ag r²SCAN+rVV10's error is 32%, which would miss. The 31 on bare oxides and graphite were 18% off, which passes (rev-vdW-DF2 was 29% off, and misses). The 20 prefactors of desorption were 1.5 decades off, mostly too high, which only just passes, but is no better than guessing one value for all. The 16 free-energy barriers to a first reaction on metals were 26% off, mostly too low, which misses (rev-vdW-DF2 was 26% off, mostly too low, and misses). The 14 free-energy barriers to a layer's decomposition on metals were 51% off, mostly too high, which misses, and is no better than guessing one value for all (rev-vdW-DF2 was 50% off, and misses). The worst was four times too high, in a perfect layer that left its fragments no free site, and 3 more layers gave no value. The 10 chances that a precursor reacts at a collision were 4.2 decades off, too high in 8, which misses, and is no better than guessing one value for all (rev-vdW-DF2 was 4.0 decades off, too high in 8, and misses). About half of those references are our estimates from the dose that saturates a face, whereas the calculation is for its best site. The 12 chances that H₂ or CH₄ reacts at a collision with a metal were 1.6 decades off, too high in 12, which passes (rev-vdW-DF2 was 1.0 decades off, too high in 10, and passes). The 43 full layers' densities were 27% off, which misses. On metals the outcome was right for 42 of 43 molecules that react on heating, and 18 of 27 that leave whole, which misses. Another 5 of its slowest cases hadn't ended. No rate was checked for a precursor of Mo, Ru or Hf, on a native oxide, or for any precursor on a layer. The SiO₂ slab isn't in its lowest form. The values here count from the slab as it was prepared, unless they say otherwise.", "definitions": "Energies are electronic ones, in eV, with no zero-point term. A binding energy, a top and a reaction energy count from the surface and the molecule apart, and are negative where they lie lower. A reaction's top is its highest saddle, or what stands in for one, and its products may lie higher still. Its barrier is that top above the whole molecule's bound state, as it's given. No barrier was searched between that state and the gas or a path's start, so the desorption barrier is taken as the binding's size. A reaction's values are those of the site where its path was followed, and its product may lie lower at another. A table of the fastest reaction's rates takes each method's own fastest at each temperature. But on a layer each reaction's way in from the gas was followed too, and gives the top where it's the harder step. A layer's loss counts from the intact layer, with any co-reactant apart. It's that of one of the better-held molecules, so a weaker one may go sooner, and the last ones later. A method that has no value for it is given r²SCAN+rVV10's in the fates. Those and the uptakes are a freshly dosed layer's, before any co-reactant. A star marks what is bound to the surface, and ·H a molecule or ligand that has taken up a hydrogen.", "rates": {"about": "Rates are by transition-state theory, from each named method's energies on r²SCAN+rVV10's structures, with a value for each temperature. The spread is the range of the methods' logarithms. rev-vdW-DF2 and optB88-vdW are close kin, so their agreement shows little. Gases are ideal, with their translation, rigid rotation, symmetry number and spin. Calculated vibrations are r²SCAN+rVV10's harmonic ones, of the whole molecule and of the surface's light atoms that it engages. A small imaginary one counts as real, and any under 50 cm⁻¹ is raised to that. Vibrations from the clean face are r²SCAN+rVV10's harmonic ones for the same sort of state without the inhibitor, so they leave out any entropy that crowding takes. Estimated vibrations come from a rule of ours, which turns a gas's rigid motions into soft vibrations and is fitted to calculated ones, so their prefactors are only typical ones. On 919 calculated states, most of them outside that fit, it misses the free energy's thermal part by 12% on average (about 13-fold in a rate at 280 °C), and by far more with bulky ligands, so it's shifted to match a like calculated state where there is one. Every site is taken to cover 0.2 nm², to match the calculated one, to ignore its neighbours and to trap each molecule that strikes it while it's empty. Desorption follows from that by detailed balance. “At once” marks a constant over kT/h, about 10¹³ s⁻¹, where this theory fails and no spread is given. A reaction's rate is how fast an unreacted site is converted for good, if that were its only reaction. A product can fall back until its by-product leaves, or until a further step uses it up, which is assumed to take a second. Only the time that a site spends unreacted is counted, so a rate can exceed that step's. A layer's group that leaves as a molecule counts as lost only once it's in the gas. The rate includes the wait for a molecule, so it can't exceed the collisions, and methods that all reach that limit may still differ on the barrier. Tunnelling, other conformers and a weakly bound molecule's free gliding are left out, so the spread isn't the whole error. These are single steps on an ideal face, and not rates of growth.", "celsius": [250, 400, 550], "pressures_Pa": {"precursor": 10, "inhibitor": 100, "co-reactant": 100}}, "surfaces": {"hydroxylated SiGe": {"is": "Si₀.₅Ge₀.₅(100), with OH on each dimer's Si and H on its Ge, on alternate sides of the row", "note": "The alloy is one random arrangement, with each layer half Ge and every dimer Si–Ge, whereas Ge gathers at a real face.", "slab's_band_edges_from_the_vacuum_eV": {"r²SCAN+rVV10": {"highest_filled": -4.72, "lowest_empty": -3.24}, "HSE06-D3(BJ)": {"highest_filled": -4.98, "lowest_empty": -3.09}}}, "SiO₂": {"is": "amorphous SiO₂ with 4.1 OH per nm²", "note": "This is one patch of 1.5 nm² of one glass, whose sites differ from each other and from other patches'. It has strained small rings, and hollows about 5 Å deep.", "slab's_band_edges_from_the_vacuum_eV": {"r²SCAN+rVV10": {"highest_filled": -8.15, "lowest_empty": -1.93}, "HSE06-D3(BJ)": {"highest_filled": -9.09, "lowest_empty": -1.75}}}}, "precursor_on_the_clean_surfaces": {"hydroxylated SiGe": {"whole_molecule": {"held_by": "1 bond between its Mo and the face's H and 4 hydrogen bonds between its Cl and the face's H", "shortest_distances_Å": {"its Mo to the face's H": 1.96, "its Cl to the face's H": 2.18}, "its_most_stretched_bond": "Mo–Cl, by 5%", "binding_energy_eV": {"r²SCAN+rVV10": -1.66, "rev-vdW-DF2": -1.45, "optB88-vdW": -1.69, "HSE06-D3(BJ)": -1.77, "spread": "0.32 eV (19%)"}, "vibrations": "calculated", "desorption": {"log10_prefactor_per_second_at_400_C": 17.1, "log10_rate_constant_per_second": {"r²SCAN+rVV10": [2.3, 5.6, 7.7], "rev-vdW-DF2": [4.3, 7.2, 8.9], "optB88-vdW": [2.0, 5.4, 7.5], "HSE06-D3(BJ)": [1.2, 4.8, 7.0], "spread": [3.1, 2.4, 1.9]}}}, "fastest_reaction_by_r²SCAN+rVV10_at_400_C": {"equation": "O–H* + MoCl₅ → O–MoCl₄* + HCl", "sort": "exchange of its Cl with the face's O–H", "lengths_at_its_top_Å": {"O–H, parting": 1.41, "H–Cl, forming": 1.43, "Mo–O, forming": 2.03}, "reaction_energy_with_the_by_product_in_the_gas_eV": {"r²SCAN+rVV10": -0.87, "rev-vdW-DF2": -0.83, "optB88-vdW": -0.95, "HSE06-D3(BJ)": -1.08, "spread": "0.25 eV (29%)"}, "desorption_barrier_of_the_by_product_eV": {"r²SCAN+rVV10": 0.36, "rev-vdW-DF2": 0.31, "optB88-vdW": 0.37, "HSE06-D3(BJ)": 0.3, "spread": "0.07 eV (19%)"}, "vibrations": "calculated", "log10_prefactor_per_second_at_400_C": 12.3}, "other_reactions": [{"equation": "Ge–H* + MoCl₅ → Ge–MoCl₄* + HCl", "doubts": ["Some of these results are doubtful; see the notes after them."], "r²SCAN+rVV10": {"reaction_energy_with_the_by_product_in_the_gas_eV": -1.16}, "notes_on_the_results": {"doubts": ["Its saddle is DFT's version of a proposed path's top, and wasn't joined to the reactants and the product, so a higher one may lie on the way."]}}, {"equation": "MoCl₅ → MoCl₄* + Cl*, opening one of the face's Si–Ge bonds", "doubts": ["Some of these results are doubtful; see the notes after them."], "r²SCAN+rVV10": {"reaction_energy_eV": -1.99}, "notes_on_the_results": {"doubts": ["At 400 °C its product mostly falls back.", "Its reaction energy is that of a lower form of the product, to which no way was calculated."]}}]}, "SiO₂": {"cell": "1.45 nm², 101 atoms before the gas, 1×1 k-points and 540 eV", "whole_molecule": {"held_by": "1 bond between its Mo and the face's O and 1 hydrogen bond between its Cl and the face's H", "shortest_distances_Å": {"its Mo to the face's O": 2.28, "its Cl to the face's H": 2.11}, "bader_charge_of_the_bound_molecule_e": -0.04, "binding_energy_eV": {"r²SCAN+rVV10": -1.08, "rev-vdW-DF2": -0.9, "optB88-vdW": -1.18, "HSE06-D3(BJ)": -1.15, "spread": "0.28 eV (26%)"}, "vibrations": "calculated", "desorption": {"log10_prefactor_per_second_at_400_C": 17.6, "log10_rate_constant_per_second": {"r²SCAN+rVV10": [8.3, 10.4, 11.7], "rev-vdW-DF2": [10.0, 11.7, 12.8], "optB88-vdW": [7.4, 9.7, 11.1], "HSE06-D3(BJ)": [7.6, 9.9, 11.3], "spread": [2.6, 2.0, 1.7]}}}, "fastest_reaction_by_r²SCAN+rVV10_at_400_C": {"equation": "O–H* + MoCl₅ → O–MoCl₄* + HCl", "doubts": ["Some of these results are doubtful; see the notes after them."], "sort": "exchange of its Cl with the face's O–H", "lengths_at_its_top_Å": {"O–H, parting": 1.83, "H–Cl, forming": 1.31, "Mo–O, forming": 1.96}, "reaction_energy_with_the_by_product_in_the_gas_eV": {"r²SCAN+rVV10": -0.2, "rev-vdW-DF2": -0.15, "optB88-vdW": -0.4, "HSE06-D3(BJ)": -0.35, "spread": "0.25 eV (125%)"}, "the_same_with_the_product_settled_to_a_lower_form_which_the_rates_do_not_use_eV": {"r²SCAN+rVV10": -0.67, "rev-vdW-DF2": -0.5, "optB88-vdW": -0.65, "HSE06-D3(BJ)": -0.72, "spread": "0.22 eV (33%)"}, "desorption_barrier_of_the_by_product_eV": {"r²SCAN+rVV10": 0.34, "rev-vdW-DF2": 0.31, "optB88-vdW": 0.4, "HSE06-D3(BJ)": 0.37, "spread": "0.09 eV (26%)"}, "vibrations": "calculated", "log10_prefactor_per_second_at_400_C": 13.3, "notes_on_the_results": {"doubts": ["Another proposed path, which might be lower, came to nothing in DFT."]}}, "other_reactions": [{"equation": "MoCl₅ → MoCl₄* + Cl*", "no_result": "DFT followed it, but its top, its product or its rate was unsound, so its values are left out. As calculated it wasn't clearly faster than those that are given, though it might be."}]}}, "inhibitor_on_the_clean_surfaces": {"hydroxylated SiGe": {"whole_molecule": {"held_by": "1 hydrogen bond between its N and the face's H", "shortest_distances_Å": {"its N to the face's H": 1.64}, "binding_energy_eV": {"r²SCAN+rVV10": -0.86, "rev-vdW-DF2": -0.83, "optB88-vdW": -0.99, "HSE06-D3(BJ)": -0.9, "ωB97M-V": -0.83, "spread": "0.16 eV (19%)"}, "vibrations": "calculated", "desorption": {"log10_prefactor_per_second_at_400_C": 17.8, "log10_rate_constant_per_second": {"r²SCAN+rVV10": [10.6, 12.2, "at once"], "rev-vdW-DF2": [10.9, 12.4, "at once"], "optB88-vdW": [9.4, 11.3, 12.5], "HSE06-D3(BJ)": [10.2, 11.9, 13.0], "ωB97M-V": [11.0, 12.5, "at once"], "spread": [1.6, 1.2, null]}}}, "fastest_reaction_by_r²SCAN+rVV10_at_400_C": {"equation": "O–H* + SiMe₃(NMe₂) → O–SiMe₃* + HNMe₂", "sort": "exchange of its NMe₂ with the face's O–H", "lengths_at_its_top_Å": {"O–H, parting": 1.69, "H–N, forming": 1.04, "Si–O, forming": 2.31}, "reaction_energy_with_the_by_product_in_the_gas_eV": {"r²SCAN+rVV10": -1.01, "rev-vdW-DF2": -0.94, "optB88-vdW": -1.05, "HSE06-D3(BJ)": -1.1, "ωB97M-V": -1.04, "spread": "0.16 eV (16%)"}, "desorption_barrier_of_the_by_product_eV": {"r²SCAN+rVV10": 0.32, "rev-vdW-DF2": 0.3, "optB88-vdW": 0.4, "HSE06-D3(BJ)": 0.35, "ωB97M-V": 0.34, "spread": "0.10 eV (31%)"}, "vibrations": "calculated", "log10_prefactor_per_second_at_400_C": 11.6}, "other_reactions": [{"equation": "Ge–H* + SiMe₃(NMe₂) → Ge–SiMe₃* + HNMe₂", "r²SCAN+rVV10": {"reaction_energy_with_the_by_product_in_the_gas_eV": -0.05}}]}, "SiO₂": {"cell": "1.45 nm², 101 atoms before the gas, 1×1 k-points and 540 eV", "whole_molecule": {"held_by": "1 hydrogen bond between its N and the face's H", "shortest_distances_Å": {"its N to the face's H": 1.61}, "its_most_stretched_bond": "Si–N, by 3%", "bader_charge_of_the_bound_molecule_e": 0.12, "binding_energy_eV": {"r²SCAN+rVV10": -1.08, "rev-vdW-DF2": -1.06, "optB88-vdW": -1.3, "HSE06-D3(BJ)": -1.18, "ωB97M-V": -1.06, "spread": "0.24 eV (22%)"}, "vibrations": "calculated", "desorption": {"log10_prefactor_per_second_at_400_C": 18.2, "log10_rate_constant_per_second": {"r²SCAN+rVV10": [8.8, 10.9, 12.2], "rev-vdW-DF2": [9.0, 11.1, 12.4], "optB88-vdW": [6.7, 9.3, 10.9], "HSE06-D3(BJ)": [7.9, 10.2, 11.7], "ωB97M-V": [9.1, 11.1, 12.4], "spread": [2.4, 1.8, 1.5]}}}, "fastest_reaction_by_r²SCAN+rVV10_at_400_C": {"equation": "O–H* + SiMe₃(NMe₂) → O–SiMe₃* + HNMe₂", "doubts": ["Some of these results are doubtful; see the notes after them."], "sort": "exchange of its NMe₂ with the face's O–H", "lengths_at_its_top_Å": {"O–H, parting": 2.16, "H–N, forming": 1.02, "Si–O, forming": 1.93}, "reaction_energy_with_the_by_product_in_the_gas_eV": {"r²SCAN+rVV10": -0.99, "rev-vdW-DF2": -0.92, "optB88-vdW": -1.02, "HSE06-D3(BJ)": -1.01, "ωB97M-V": -1.0, "spread": "0.10 eV (10%)"}, "desorption_barrier_of_the_by_product_eV": {"r²SCAN+rVV10": 0.51, "rev-vdW-DF2": 0.47, "optB88-vdW": 0.66, "HSE06-D3(BJ)": 0.54, "ωB97M-V": 0.54, "spread": "0.19 eV (37%)"}, "vibrations": "calculated", "log10_prefactor_per_second_at_400_C": 12.1, "notes_on_the_results": {"doubts": ["An approximate top stands in for its transition state, so its rate is rough.", "Its top is a saddle that a separate search of ours found, and wasn't converged again here."]}}}}, "inhibitor_layers": {"hydroxylated SiGe": {"form": "a layer of SiC₃H₉ from SiMe₃(NMe₂), held by Si–O bonds, in place of some of the face's H (SiMe₃(NMe₂) + H* → SiC₃H₉* + C₂H₇N)", "molecules_in_the_cell": 4, "molecules_per_nm2": 3.3, "height_Å": 3.6, "bonds_to_the_face": {"Si–O": {"for_each_molecule": 1.0, "mean_Å": 1.66}}, "share_of_the_face_hidden_from_above": 0.88, "widest_opening_from_above_Å": 1.4, "widest_opening_with_one_missing_Å": 4.2, "energy_of_adding_the_first_eV": {"r²SCAN+rVV10": -1.09, "rev-vdW-DF2": -0.98, "optB88-vdW": -1.1, "HSE06-D3(BJ)": -1.16, "ωB97M-V": -1.12, "spread": "0.18 eV (17%)"}}, "SiO₂": {"form": "a layer of SiC₃H₉ from SiMe₃(NMe₂), held by Si–O bonds, in place of some of the face's H (SiMe₃(NMe₂) + H* → SiC₃H₉* + C₂H₇N)", "molecules_in_the_cell": 4, "molecules_per_nm2": 2.8, "height_Å": 3.1, "bonds_to_the_face": {"Si–O": {"for_each_molecule": 1.0, "mean_Å": 1.67}}, "share_of_the_face_hidden_from_above": 0.79, "widest_opening_from_above_Å": 3.2, "widest_opening_with_one_missing_Å": 5.1, "face's_protons_left_in_the_cell": {"O–H": 2}, "energy_of_adding_the_first_eV": {"r²SCAN+rVV10": -1.06, "rev-vdW-DF2": -0.97, "optB88-vdW": -1.11, "HSE06-D3(BJ)": -1.12, "ωB97M-V": -1.06, "spread": "0.15 eV (14%)"}, "loss_by_heat": {"equation": "C₃H₉OSi* + H* → C₃H₁₀OSi", "doubts": ["Some of these results are doubtful; see the notes after them."], "reaction_energy_with_the_by_product_in_the_gas_eV": {"r²SCAN+rVV10": 2.16, "rev-vdW-DF2": 1.95, "optB88-vdW": 2.21, "HSE06-D3(BJ)": 2.31, "ωB97M-V": 2.17, "spread": "0.36 eV (17%)"}, "vibrations": "calculated and estimated", "log10_rate_per_molecule_per_second": {"r²SCAN+rVV10": [-1.4, 2.0, 4.1], "rev-vdW-DF2": [-0.4, 2.7, 4.7], "optB88-vdW": [-1.5, 2.2, 4.3], "HSE06-D3(BJ)": [-2.5, 1.3, 3.5], "ωB97M-V": [-1.7, 1.8, 3.9], "spread": [2.1, 1.4, 1.2]}, "notes_on_the_results": {"doubts": ["Its top has no imaginary vibration among the atoms that were moved, so it's very flat, or needs more of the face to move.", "A path with a saddle 0.28 eV lower was passed over, for its poorer product or its other stages.", "The step C₃H₉OSi* + H* → C₃H₁₀OSi uses up a cell's 2 remaining acidic H, so by itself it can take at most 2 of its 4 molecules, and only thins the layer.", "The layer is crowded, in that its weakest molecule gains 0.4 eV less than a lone one in r²SCAN+rVV10. Any one molecule's loss can relieve that, so a fast loss may only thin the layer."]}}, "loss_by_H₂": {"equation": "C₃H₉Si* + H₂ → C₃H₁₀Si + H*", "doubts": ["Some of these results are doubtful; see the notes after them."], "reaction_energy_with_the_by_product_in_the_gas_eV": {"rev-vdW-DF2": 1.13, "optB88-vdW": 1.4, "HSE06-D3(BJ)": 1.21, "ωB97M-V": 1.29}, "vibrations": "calculated", "log10_rate_per_molecule_per_second": {"rev-vdW-DF2": [-19.4, -14.2, -10.9], "optB88-vdW": [-20.0, -14.7, -11.3], "HSE06-D3(BJ)": [-14.7, -11.3], "ωB97M-V": [-21.4, -15.8, -12.2]}, "notes_on_the_results": {"doubts": ["The layer is crowded, in that its weakest molecule gains 0.4 eV less than a lone one in r²SCAN+rVV10. Any one molecule's loss can relieve that, so a fast loss may only thin the layer."]}}}}, "precursor_on_a_full_layer": {"hydroxylated SiGe": {"doubts": ["Some of these results are doubtful; see the notes after them."], "not_searched": ["The layer leaves no site for exchange of its Cl with the face's O–H.", "The clean face's reaction MoCl₅ → MoCl₄* + Cl*, opening one of the face's Si–Ge bonds wasn't searched here."], "whole_molecule": {"held_by": "no bond or hydrogen bond, going by distances", "shortest_distances_Å": {"its Cl to an inhibitor's H": 2.69}, "height_of_its_Mo_above_the_undisturbed_layer's_highest_heavy_atom_Å": 2.8, "binding_energy_eV": {"r²SCAN+rVV10": -0.75, "rev-vdW-DF2": -0.68, "optB88-vdW": -0.9, "HSE06-D3(BJ)": -0.69, "spread": "0.22 eV (29%)"}, "vibrations": "estimated", "desorption": {"log10_prefactor_per_second_at_400_C": 16.5, "log10_rate_constant_per_second": {"r²SCAN+rVV10": [10.7, 12.0, 12.8], "rev-vdW-DF2": [11.3, 12.5, 13.2], "optB88-vdW": [9.3, 10.9, 11.9], "HSE06-D3(BJ)": [11.3, 12.5, 13.2], "spread": [2.0, 1.6, 1.3]}}}, "notes_on_the_results": {"doubts": ["D3's coefficients for Mo switch near these structures, by a step of about 0.14 eV for each such atom, so HSE06-D3(BJ)'s values are less sure."]}}, "SiO₂": {"note": "These take the layer as given, though r²SCAN+rVV10 doesn't show it to stay at 400 or 550 °C.", "cell": "1.45 nm², with 149 atoms in the slab and its layer, 1×1 k-points and a cutoff of 540 eV", "not_searched": ["The clean face's reaction MoCl₅ → MoCl₄* + Cl* wasn't searched here."], "whole_molecule": {"held_by": "no bond or hydrogen bond, going by distances", "shortest_distances_Å": {"its Cl to an inhibitor's H": 2.87}, "height_of_its_Mo_above_the_undisturbed_layer's_highest_heavy_atom_Å": 1.3, "bader_charge_of_the_bound_molecule_e": -0.01, "binding_energy_eV": {"r²SCAN+rVV10": -0.56, "rev-vdW-DF2": -0.51, "optB88-vdW": -0.76, "HSE06-D3(BJ)": -0.73, "spread": "0.25 eV (45%)"}, "vibrations": "estimated", "desorption": {"log10_rate_constant_per_second": {"r²SCAN+rVV10": [12.5, "at once", "at once"], "rev-vdW-DF2": [13.0, "at once", "at once"], "optB88-vdW": [10.6, 12.0, 12.8], "HSE06-D3(BJ)": [10.9, 12.2, 12.9], "spread": [2.4, null, null]}}}, "fastest_reaction_by_r²SCAN+rVV10_at_400_C": {"equation": "O–[C₃H₉Si]* + MoCl₅ → O–MoCl₄* + [C₃H₉Si]Cl, where the inhibitor's group is in square brackets", "sort": "an attack across the Si–O bond that anchors the inhibitor", "lengths_at_its_top_Å": {"Si–O, parting": 2.84, "Si–Cl, forming": 3.61, "Mo–O, forming": 1.97}, "reaction_energy_with_the_by_product_in_the_gas_eV": {"r²SCAN+rVV10": 0.11, "rev-vdW-DF2": 0.23, "optB88-vdW": 0.24, "HSE06-D3(BJ)": 0.0, "spread": "0.24 eV (218%)"}, "desorption_barrier_of_the_by_product_eV": {"r²SCAN+rVV10": 0.28, "rev-vdW-DF2": 0.19, "optB88-vdW": 0.57, "HSE06-D3(BJ)": 0.31, "spread": "0.38 eV (136%)"}, "vibrations": "estimated", "log10_prefactor_per_second_at_400_C": 12.2}, "other_reactions": [{"equation": "O–H* + MoCl₅ → O–MoCl₄* + HCl", "doubts": ["Some of these results are doubtful; see the notes after them."], "r²SCAN+rVV10": {"reaction_energy_with_the_by_product_in_the_gas_eV": 0.57}, "notes_on_the_results": {"doubts": ["Its saddle wasn't followed down to the reactants and the products."]}}]}}, "precursor_on_a_layer_with_one_molecule_missing": {"hydroxylated SiGe": {"not_searched": ["The clean face's reaction MoCl₅ → MoCl₄* + Cl*, opening one of the face's Si–Ge bonds wasn't searched here."], "whole_molecule": {"held_by": "hydrogen bonding of its Cl to the face's H", "shortest_distances_Å": {"its Cl to the face's H": 2.13}, "height_of_its_Mo_above_the_undisturbed_layer's_highest_heavy_atom_Å": 0.5, "binding_energy_eV": {"r²SCAN+rVV10": -1.12, "rev-vdW-DF2": -1.0, "optB88-vdW": -1.31, "HSE06-D3(BJ)": -1.13, "spread": "0.31 eV (28%)"}, "vibrations": "estimated", "desorption": {"log10_prefactor_per_second_at_400_C": 16.4, "log10_rate_constant_per_second": {"r²SCAN+rVV10": [6.9, 9.1, 10.4], "rev-vdW-DF2": [8.1, 10.0, 11.1], "optB88-vdW": [5.2, 7.7, 9.3], "HSE06-D3(BJ)": [6.8, 9.0, 10.3], "spread": [2.9, 2.3, 1.8]}}}, "fastest_reaction_by_r²SCAN+rVV10_at_400_C": {"equation": "O–H* + MoCl₅ → O–MoCl₄* + HCl", "sort": "exchange of its Cl with the face's O–H", "lengths_at_its_top_Å": {"O–H, parting": 1.49, "H–Cl, forming": 1.39, "Mo–O, forming": 2.09}, "reaction_energy_with_the_by_product_in_the_gas_eV": {"r²SCAN+rVV10": -0.77, "rev-vdW-DF2": -0.7, "optB88-vdW": -0.93, "HSE06-D3(BJ)": -1.01, "spread": "0.31 eV (40%)"}, "desorption_barrier_of_the_by_product_eV": {"r²SCAN+rVV10": 0.17, "rev-vdW-DF2": 0.14, "optB88-vdW": 0.2, "HSE06-D3(BJ)": 0.05, "spread": "0.15 eV (88%)"}, "vibrations": "calculated and from the clean face and estimated", "log10_prefactor_per_second_at_400_C": 11.6}, "other_reactions": [{"equation": "O–[C₃H₉Si]* + MoCl₅ → O–MoCl₄* + [C₃H₉Si]Cl, where the inhibitor's group is in square brackets", "r²SCAN+rVV10": {"reaction_energy_with_the_by_product_in_the_gas_eV": -0.43}}]}, "SiO₂": {"note": "These take the layer as given, though r²SCAN+rVV10 doesn't show it to stay at 400 or 550 °C.", "cell": "1.45 nm², with 137 atoms in the slab and its layer, 1×1 k-points and a cutoff of 540 eV", "not_searched": ["The clean face's reaction MoCl₅ → MoCl₄* + Cl* wasn't searched here."], "whole_molecule": {"held_by": "no bond or hydrogen bond, going by distances", "shortest_distances_Å": {"its Cl to the face's Si": 3.53}, "height_of_its_Mo_above_the_undisturbed_layer's_highest_heavy_atom_Å": 0.4, "bader_charge_of_the_bound_molecule_e": 0.0, "binding_energy_eV": {"r²SCAN+rVV10": -0.66, "rev-vdW-DF2": -0.58, "optB88-vdW": -0.86, "HSE06-D3(BJ)": -0.81, "spread": "0.28 eV (42%)"}, "vibrations": "estimated", "desorption": {"log10_prefactor_per_second_at_400_C": 16.5, "log10_rate_constant_per_second": {"r²SCAN+rVV10": [11.6, 12.7, "at once"], "rev-vdW-DF2": [12.4, "at once", "at once"], "optB88-vdW": [9.6, 11.2, 12.2], "HSE06-D3(BJ)": [10.1, 11.6, 12.5], "spread": [2.8, null, null]}}}, "fastest_reaction_by_r²SCAN+rVV10_at_400_C": {"equation": "O–H* + MoCl₅ → O–MoCl₄* + HCl", "sort": "exchange of its Cl with the face's O–H", "lengths_at_its_top_Å": {"O–H, parting": 1.31, "H–Cl, forming": 1.47, "Mo–O, forming": 1.99}, "reaction_energy_with_the_by_product_in_the_gas_eV": {"r²SCAN+rVV10": 0.12, "rev-vdW-DF2": 0.32, "optB88-vdW": 0.11, "HSE06-D3(BJ)": 0.03, "spread": "0.29 eV (242%)"}, "vibrations": "calculated and from the clean face and estimated", "log10_prefactor_per_second_at_400_C": 12.1, "notes_on_the_results": {"doubts": ["In DFT its products didn't keep the equation's bonds while they lay together on the surface, so only their energy apart is given."]}}, "other_reactions": [{"equation": "O–[C₃H₉Si]* + MoCl₅ → O–MoCl₄* + [C₃H₉Si]Cl, where the inhibitor's group is in square brackets", "doubts": ["Some of these results are doubtful; see the notes after them."], "r²SCAN+rVV10": {"reaction_energy_with_the_by_product_in_the_gas_eV": -0.05}, "notes_on_the_results": {"doubts": ["Its saddle wasn't followed down to the reactants and the products."]}}]}}, "comparison": {"about": "These are calculated steps on ideal slabs, and no forecast of whether or where a film grows, even where the methods agree. A rule that we built on such steps called 22 of 50 published cases of selective deposition rightly (44%), where always saying “no selectivity” gets 25. What follows comes from the same states as the rates above. The precursor's uptake is how often an empty site gains it for at least a second. Where the bound molecule stays that long, every collision is assumed to count, less any that a calculated saddle before that state turns back. Otherwise it's the collisions times the chance of its likeliest reaction that leaves its central atom there. It has a range where a product can fall back or carry that atom off, or where the whole molecule, if it ignored its neighbours, would fill most sites but leaves within a second, as the further step that uses that state up takes a second or no time. Where r²SCAN+rVV10 has a by-product leave within that second, its calculated exit is the further step, and gives no range. By our own criterion the inhibitor stays where a lone molecule takes the layer's form within 100 s at 100 Pa, and then can't return to the gas within a second. A form that loses an H to a metal, or an acidic one to a bare metallic nitride's N or a metal's adsorbed O (whose hop to the metal is assumed), stays instead unless it's over 0.2 eV uphill in free energy, with that H adsorbed or gone as H₂ at 0.1 Pa, and always where we lack the H's energy. The layer is then taken to be complete, unless heat removes one of its molecules, or takes one over the top of a scission on a metal (other than a β hydrogen's), within a second, which may only thin it, and the precursor then has no rate. Nor has it where a form that wouldn't last crosses such a top, or loses one of two fragments other than H, sooner than it returns to the gas. Otherwise, where no form stays the surface is taken to be clean, though a few molecules may still break there, and where only another form does, whose layer wasn't calculated, the precursor has no rate. A layer is full by our own cut-off on what a further molecule gains, and a missing molecule's site is as it was before the inhibitor came. Further bonds, cross-links and reactions of a molecule's leftover ligands are left out, and only a few sorts of loss were searched. A form that has given off a by-product is assumed not to return, though on a hydroxylated oxide it might, by taking a neighbouring OH's proton.", "the_inhibitor's_fate": {"hydroxylated SiGe": {"note": "These leave out its decomposition, which has no calculated rate.", "r²SCAN+rVV10": ["stays", "stays", "stays"], "rev-vdW-DF2": ["stays", "stays", "stays"], "optB88-vdW": ["stays", "stays", "stays"], "HSE06-D3(BJ)": ["stays", "stays", "stays"], "ωB97M-V": ["stays", "stays", "stays"]}, "SiO₂": {"r²SCAN+rVV10": ["stays", "is thinned by heat", "is thinned by heat"], "rev-vdW-DF2": ["stays", "is thinned by heat", "is thinned by heat"], "optB88-vdW": ["stays", "is thinned by heat", "is thinned by heat"], "HSE06-D3(BJ)": ["stays", "is thinned by heat", "is thinned by heat"], "ωB97M-V": ["stays", "is thinned by heat", "is thinned by heat"]}}, "log10_of_the_precursor's_uptake_on_hydroxylated SiGe_over_that_on_SiO₂": {"without the inhibitor": {"r²SCAN+rVV10": [1.0, 1.8, 2.2], "rev-vdW-DF2": [2.0, 2.5, 2.6], "optB88-vdW": [0.0, 0.4, 1.0], "HSE06-D3(BJ)": [0.3, 1.1, 1.6], "spread": [2.0, 2.1, 1.6]}}, "at_400_C": {"the inhibitor": "By r²SCAN+rVV10, on hydroxylated SiGe the inhibitor stays, and on SiO₂ it is thinned by heat. On hydroxylated SiGe no rate is given for the layer's loss by heat or H₂. On SiO₂ the inhibitor's own barrier is rough, as its top is no saddle. On SiO₂ heat removes a better-held molecule of the layer in very roughly 10^-2 s (C₃H₉OSi* + H* → C₃H₁₀OSi, +2.2 eV), but that uses up the acidic H, and so only thins it. What that leaves can differ from the calculated gap.", "without the inhibitor": "By r²SCAN+rVV10, on hydroxylated SiGe the precursor is taken up by reacting (O–H* + MoCl₅ → O–MoCl₄* + HCl), at about 10^4 s⁻¹. On SiO₂ the precursor is taken up by reacting (O–H* + MoCl₅ → O–MoCl₄* + HCl), at about 10^2 s⁻¹. On SiO₂ that reaction may have an easier way than the one that is given, so the rate may be too low. Its calculated uptake is at least tenfold faster on hydroxylated SiGe by r²SCAN+rVV10, rev-vdW-DF2 and HSE06-D3(BJ), but within tenfold on the two by optB88-vdW. It's over 1 s⁻¹ on both by all 4 methods."}}}